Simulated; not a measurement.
{"formula": "KIn(C2O4)2·4H2O", "space_group": "I4_1/a", "property": "dielectric response", "method": {"name": "r²SCAN perturbation theory for the field, and r²SCAN+rVV10 finite displacements for the vibrations, at 0 K", "program": "dft"}, "notes": ["Harmonic stretches of bonds to H lie several per cent above the real ones.", "Any group that turns in the real crystal, and would add to the static permittivity, is held here in one orientation.", "The indices and the reflectance, at normal incidence, hold well below the gap and above the vibrations, and the polarisability is by Clausius and Mossotti's relation. A single permittivity is a mean over directions, and the single index and the reflectance follow from the mean electronic permittivity. The principal indices are listed lowest first, and the birefringence is their spread.", "Tensors have x along a and y in the plane of a and b, and a Born tensor is that of the atom at its site's listed position, with a row for each direction of the field. An element's sites are numbered in the structure's order.", "The listed frequencies are harmonic, at Γ and transverse, with each degenerate set given once. Stability away from Γ wasn't calculated.", "The remaining notes are on the crystal's structure and ground state.", "The gap in r²SCAN+rVV10 is typically 20 to 30% too narrow, by our tests."], "values": {"static_permittivity": 5.31, "electronic_permittivity": 2.43, "ionic_permittivity": 2.88, "refractive_index": 1.56, "principal_refractive_indices": [1.56, 1.56, 1.561], "birefringence": 0.002, "reflectance_below_the_gap": 0.048, "electronic_polarisability_Å3_per_formula_unit": 20.5, "static_permittivity_tensor": [[5.37, 0, 0], [0, 5.37, 0], [0, 0, 5.21]], "electronic_permittivity_tensor": [[2.43, 0, 0], [0, 2.43, 0], [0, 0, 2.44]], "born_charges_e": [{"site": "K", "mean": 1.22, "tensor": [[1.17, -0.01, 0], [0.01, 1.17, 0], [0, 0, 1.32]]}, {"site": "In", "mean": 3.66, "tensor": [[4.04, -0.08, 0], [0.08, 4.04, 0], [0, 0, 2.88]]}, {"site": "H1", "mean": 0.5, "tensor": [[0.5, 0.01, 0.21], [0.01, 0.32, -0.07], [0.25, -0.14, 0.68]]}, {"site": "H2", "mean": 0.55, "tensor": [[0.35, 0.14, -0.17], [0.14, 0.5, -0.25], [-0.18, -0.24, 0.81]]}, {"site": "C", "mean": 1.44, "tensor": [[0.38, -0.06, -0.04], [-0.12, 2.63, -0.65], [0.03, -0.77, 1.32]]}, {"site": "O1", "mean": -1.4, "tensor": [[-0.72, 0.04, -0.14], [0.05, -1.98, -0.87], [-0.12, -0.53, -1.49]]}, {"site": "O2", "mean": -1.3, "tensor": [[-0.59, 0.05, 0.05], [0.08, -2.28, -0.04], [0, 0.5, -1.02]]}, {"site": "O3", "mean": -1.03, "tensor": [[-0.92, -0.08, 0.05], [-0.1, -0.8, 0.15], [0.08, 0.04, -1.36]]}], "infrared_active_frequencies_cm-1": [72, 82, 106, 143, 153, 154, 157, 160, 169, 181, 184, 210, 220, 241, 255, 265, 446, 447, 462, 470, 530, 583, 599, 625, 732, 802, 822, 831, 1353, 1361, 1620, 1631, 1667, 1674, 3355, 3435, 3637, 3647], "permittivity_that_each_adds": [0.05, 0.11, 0.66, 0.08, 0.07, 0.02, 0.12, 0.01, 0.02, 0.21, 0.19, 0.19, 0.09, 0.01, 0.01, 0.4, 0.0, 0.02, 0.06, 0.0, 0.03, 0.16, 0.0, 0.1, 0.07, 0.01, 0.0, 0.01, 0.0, 0.03, 0.02, 0.07, 0.04, 0.0, 0.01, 0.01, 0.0, 0.01], "other_optical_frequencies_cm-1": [56, 61, 63, 74, 99, 104, 110, 118, 121, 124, 141, 147, 162, 167, 169, 176, 179, 195, 203, 227, 231, 245, 247, 248, 265, 294, 299, 302, 318, 449, 456, 519, 527, 542, 548, 549, 549, 555, 587, 615, 624, 628, 630, 636, 650, 784, 806, 831, 841, 854, 854, 855, 857, 926, 930, 936, 1354, 1479, 1482, 1484, 1634, 1639, 1644, 1646, 1668, 1687, 1695, 1740, 3356, 3443, 3487, 3490, 3626, 3627, 3637, 3646], "highest_polar_longitudinal_frequency_cm-1": 3671}, "structure": {"origin_choice": 2, "cell": {"a": 11.044, "c": 8.723}, "sites": [["K", "4a", 0, 0.25, 0.125], ["In", "4b", 0, 0.25, 0.625], ["H", "16f", 0.0906, 0.011, 0.8646], ["H", "16f", 0.17, 0.5006, 0.988], ["C", "16f", 0.0028, 0.4768, 0.4174], ["O", "16f", 0.0008, 0.0554, 0.6878], ["O", "16f", 0.0095, 0.3654, 0.3997], ["O", "16f", 0.148, 0.4587, 0.0832]], "relaxed_in": "r²SCAN+rVV10", "starting_structure": "a measured one from the Crystallography Open Database"}, "ground_state": {"method": "r²SCAN+rVV10", "program": "dft", "energy_above_hull_meV_per_atom": 38, "magnetic_order": "none"}, "notes_on_the_results": {"notes": ["Of the 2.88 that the ions add to the mean permittivity, 0.66 comes from the vibration at 106 cm⁻¹ (kinetic energy 54% O, 29% K and 15% C) and 0.40 from that at 265 cm⁻¹ (52% O, 29% In and 19% C). The lowest vibration that adds 0.1 or more is at 82 cm⁻¹ (84% O), and adds 0.11. The polar vibrations' mean frequency, weighted by what each adds and taken over inverse squares, is 158 cm⁻¹. That leaves out those under 82 cm⁻¹, which together add only 0.05.", "The lowest optical vibration's kinetic energy is 76% O and 22% C, and the highest one's 94% H.", "The structure's symmetry forbids piezoelectricity."], "on_the_method": {"known_error": "In our tests against measurements, in r²SCAN, electronic permittivities of main-group and closed-shell compounds were typically 4% too high (65 crystals), and static ones under 20 were 4% off (85, mostly measured at room temperature), but no tested crystal was molecular or hydrogen-bonded."}}, "run_times": {"this_property": ["r²SCAN+rVV10 finite-difference Γ-point phonons with their ground state (52 atoms, 3×3×3 k-mesh): 12 min on 16 vCPUs (Intel Xeon).", "r²SCAN DFPT permittivity and Born charges with their ground state (52 atoms, 3×3×3 k-mesh, further k-points of its own for the field's response): 24 s on 16 vCPUs (Intel Xeon).", "Together these used 3.3 vCPU-hours."]}}